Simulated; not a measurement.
{"material": "amorphous Ti₅₉La₄₁ oxide", "nominal_atomic_percent": {"La": 14.67, "O": 64.22, "Ti": 21.11}, "how_its_cells_were_made": "The learned potential PET-MAD-S 1.6 cooled 6 melts of about 100 atoms (starting temperature 3500 to 4100 K) at 76 to 91 K/ps, with its pressure corrected to DFT's, to 45% of their starting temperature, and then to 300 K in a few ps. VASP, in r²SCAN+rVV10 without spin, then relaxed each glass's atoms and volume at 0 K. Springs kept the hot anions from pairing. So fast a quench leaves more disorder than a real glass has, and the composition may really crystallise or unmix.", "cells": 6, "density": {"method": "The volume that VASP's r²SCAN+rVV10 gave after the learned potential's quench.", "known_error": "It was 4% from the measured density (root mean square) in 45 oxide glasses and dense films.", "g_per_cm3": 5.02}, "thermal_conductivity": {"method": "Calculated by the harmonic theory of Allen and Feldman, in r²SCAN+rVV10 without spin, by our plane-wave PAW DFT code. That relaxed each cell's atoms again at its volume, to 0.003 eV/Å, and found its force constants by perturbation theory, at 500 eV and Γ. They were interpolated to 4×4×4 wavevectors, with the long-ranged forces of the Born charges. A mode's diffusivity sums its couplings to the others by the heat flux, and we gave that sum's delta function a Gaussian's standard deviation of 1 to 1.1 meV, which is four spacings of the lower half of the modes. The modes have Bose–Einstein statistics, and the structure is frozen at every temperature. Anharmonicity, the long free paths of sound waves, any electrons' heat and a film's interfaces are left out.", "known_error": "It usually reads low, and it failed its check on films. For about 55 bulk oxide glasses at room temperature, it gave a median 0.8 of the measured value, and 0.65 to 1.1 for eight in ten. About a quarter of those were measured as diffusivities, which we multiplied by our own heat capacities. For 19 oxide and nitride films the median was 0.8 too, but that range was 0.5 to 1.6, and it predicted the changes between one laboratory's films no better than assuming none. In–Zn and In–Ga–Zn oxides read 0.45 to 0.75, and no oxide of Hf or Zr could be checked. Other temperatures are nearly unchecked, and the cold values can be much lower still, as Si₃N₄'s was at 100 K.", "numerical_tests": "In tests on three to fourteen oxide cells each, other k-points, a higher cutoff or HSE06 moved the value at 300 K by under 2%. Twice the atoms moved Al₂O₃'s by 2%, and SiO₂'s by −1 ± 8%. VASP's force constants, with our own sum, agreed within 3% in two cells.", "cautions": ["Some of these results are doubtful; see the notes after them."], "at_300_k_w_per_m_k": 0.823, "its_standard_error_over_the_cells": 0.01, "by_cell_at_300_k_w_per_m_k": {"1": 0.824, "2": 0.86, "3": 0.849, "4": 0.787, "5": 0.827, "6": 0.79}, "thermal_diffusivity_at_300_k_mm2_per_s": 0.349, "by_temperature_w_per_m_k": {"100 K": 0.403, "150 K": 0.562, "200 K": 0.679, "250 K": 0.763, "300 K": 0.823, "400 K": 0.898, "500 K": 0.94, "600 K": 0.966}, "notes_on_the_results": {"cautions": ["In cell 2, some interpolated modes away from Γ are imaginary, and are left out."]}}, "minimum_thermal_conductivity": {"method": "Cahill and Pohl's formula, for comparison, with the speeds of sound from Voigt's averages of VASP's r²SCAN+rVV10 elastic constants. For those a learned potential proposed how the ions follow a strain.", "known_error": "For about 75 oxides and nitrides, the value at 300 K was a median 1.0 times the measured one, and 0.7 to 1.6 for eight in ten. Such cells' Young's moduli average about a fifth under the measured ones, so the speeds are probably a tenth low.", "longitudinal_and_transverse_speeds_km_per_s": [5.39, 2.69], "at_300_k_w_per_m_k": 0.94, "at_high_temperature_w_per_m_k": 1.1}, "thermodynamics": {"method": "Our harmonic sums over the same r²SCAN+rVV10 modes of our DFT code, at constant volume.", "known_error": "They weren't checked against measurements. They leave out anharmonicity, expansion, the glass transition and the configurational entropy.", "heat_capacity_j_per_g_k": {"100 K": 0.199, "150 K": 0.298, "200 K": 0.374, "250 K": 0.429, "300 K": 0.469, "400 K": 0.52, "500 K": 0.549, "600 K": 0.566}, "vibrational_entropy_at_300_k_j_per_k_and_mole_of_atoms": 20.6, "zero_point_energy_mev_per_atom": 66.2}, "vibrations": {"method": "Our sums over the same harmonic r²SCAN+rVV10 modes and Allen–Feldman diffusivities of our DFT code, with the cells pooled. A participation ratio is 1 where all atoms share a mode's energy equally.", "known_error": "They weren't checked against measurements. In four cells of various glasses, VASP's wavenumbers agreed within about 5 cm⁻¹ (root mean square). So small a cell describes the lowest band poorly, and overstates a localised mode's participation ratio.", "columns": ["per cent of the modes", "their mean diffusivity in mm²/s", "per cent of the conductivity at 300 K", "their mean participation ratio at Γ", "per cent of the infrared intensity at Γ, by the Born charges of every cell"], "by_wavenumber_per_cm": {"0 to 50": [2.0, 0.841, 6.2, 0.18, 0.1], "50 to 100": [7.9, 0.486, 14.1, 0.19, 1.1], "100 to 150": [9.4, 0.404, 13.7, 0.29, 3.1], "150 to 200": [8.9, 0.336, 10.5, 0.43, 5.8], "200 to 250": [9.3, 0.313, 9.8, 0.45, 6.8], "250 to 300": [8.9, 0.296, 8.5, 0.43, 7.3], "300 to 350": [8.4, 0.306, 7.9, 0.41, 9.1], "350 to 400": [7.8, 0.313, 7.1, 0.4, 9.5], "400 to 450": [6.8, 0.299, 5.4, 0.37, 7.6], "450 to 500": [5.8, 0.294, 4.2, 0.33, 8.8], "500 to 550": [4.7, 0.296, 3.1, 0.29, 9.4], "550 to 600": [4.2, 0.297, 2.6, 0.29, 8.7], "600 to 650": [4.0, 0.305, 2.3, 0.29, 9.1], "650 to 700": [3.2, 0.314, 1.7, 0.3, 5.7], "700 to 750": [2.7, 0.31, 1.3, 0.26, 3.3], "750 to 800": [3.2, 0.261, 1.1, 0.22, 2.5], "800 to 850": [2.2, 0.191, 0.5, 0.13, 1.4], "850 to 900": [0.7, 0.08, 0.1, 0.06, 0.6]}}, "dielectric_response": {"method": "Perturbation theory in r²SCAN+rVV10 by our DFT code, on a shifted 2×2×2 mesh, with the ions' part from the harmonic modes at Γ. One soft mode can dominate that part in a cell, so these are medians over every cell.", "known_error": "These weren't themselves checked against measurements. In 356 oxide cells both constants were a median 2% above those of a method in VASP, whose static constant erred by about 25% against measured oxides. That one was 1.6 to 1.8 times too high for five of nine films with much La or Zr, and only 0.4 to 0.6 of the four highest measured constants, those of Nb₂O₅, SrTa₂O₆, LaLuO₃ and a bismuth borate.", "electronic_dielectric_constant": 4.62, "static_dielectric_constant": 24.8, "mean_born_charges_e": {"La": 4.36, "O": -2.53, "Ti": 4.69}}, "run_times": ["r²SCAN+rVV10 relaxation, perturbation theory with a field and Allen–Feldman sums in our DFT code, 6 runs (98 to 103 atoms): 503 to 733 s each on 16 vCPUs (AMD EPYC)."]}